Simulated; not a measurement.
{"formula": "Hf3Ir2Ga3", "space_group": "P-62m", "property": "plasma frequency and Fermi velocity", "method": {"name": "r²SCAN", "program": "The DFT code and BoltzTraP2 26.3.1", "known_error": "In our tests on 28 metals, its plasma frequencies missed the measured ones by 13% in the median and were mostly too high, most of all in the magnets Fe and FeSn, at 1.7 and 2.6 times the measured."}, "notes": ["BoltzTraP2 interpolated the bands from 5207 irreducible k-points. The sums over the Fermi surface are at 300 K, without spin–orbit coupling. The plasma frequency is Drude's, unscreened. All electrons are taken to have one mean free path λ, which isn't calculated. Correlations that make electrons heavier are left out."], "values": {"plasma_frequency_eV": 3.65, "rms_fermi_velocity_1e5_m_per_s": 5.14, "resistivity_times_mean_free_path_1e-16_ohm_m2": 20.7, "lowest_plasma_frequency_eV": 2.86, "highest_plasma_frequency_eV": 4.86, "resistivity_times_mean_free_path_along_best_axis_1e-16_ohm_m2": 13.2, "resistivity_times_mean_free_path_along_worst_axis_1e-16_ohm_m2": 28.8}, "structure": {"cell": {"a": 7.193, "c": 3.19}, "sites": [["Hf", "3f", 0.4051, 0, 0], ["Ir", "2d", "1/3", "2/3", 0.5], ["Ga", "3g", 0.7686, 0, 0.5]], "relaxed_in": "r²SCAN", "starting_structure": "a calculated one from the Alexandria database"}, "ground_state": {"method": "r²SCAN", "program": "dft", "energy_above_hull_meV_per_atom": 108, "magnetic_order": "none"}, "notes_on_the_results": {"notes": ["The plasma frequency is 2.86 eV in the ab plane and 4.86 along c, with a root mean square of 3.65. On their own k-mesh, these sums have 0.35 states per eV and atom at the Fermi level.", "The resistivity times λ is 28.8 × 10⁻¹⁶ Ω m² in the ab plane and 13.2 along c, with a harmonic mean of 20.7."]}, "run_times": {"this_property": ["r²SCAN single point with band energies, 2 runs (8 atoms, 432 k-points): 38 s (bands at 64 k-points) and 51 s (bands at 132 k-points) on 4 vCPUs (Intel Xeon).", "r²SCAN single point with band energies, 12 runs (8 atoms, 432 k-points): from 18 s (bands at 315 k-points) to 54 s (bands at 1,736 k-points) on 16 vCPUs, summing to 6.2 min.", "BoltzTraP2, band interpolation and Boltzmann transport, 5 runs (8 atoms): from 6 s (5 bands, 64 irreducible k-points) to 42 s (6 bands, 2,030 irreducible k-points) on 4 vCPUs (AMD EPYC), summing to 75 s.", "BoltzTraP2, band interpolation and Boltzmann transport (8 atoms, 7 bands, 5,207 irreducible k-points): 3.1 min on 32 vCPUs (Intel Xeon).", "Together these used 3.5 vCPU-hours."]}}